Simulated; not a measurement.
{"material": "amorphous Si₅₃B₂₈N₁₂O₇ at 2.151 g/cm³", "family": "covalent amorphous films", "design": {"base": "Si", "second": "O", "second_percent": 7, "third": "B", "third_percent": 28, "fourth": "N", "fourth_percent": 12, "packing": 86}, "nominal_atomic_percent": {"B": 28.0, "N": 12.0, "O": 7.0, "Si": 53.0}, "method": "One cell of this glass, which learned potentials quenched from the melt and DFT then relaxed. One cell's values scatter about the glass's. Springs hindered gas molecules from forming while it was hot, and where there is Si they also hinder any O from bonding to C or H. The density is an input. So fast a quench leaves far more dangling bonds than a real film has, and the composition may really crystallise or unmix. VASP then calculated the cells in r²SCAN+rVV10 at one k-point, without spin. A cell counts as relaxed if no force is over 0.15 eV/Å. A learned potential proposes how the ions follow a strain or a field, and directions in which it slides are pinned. That can leave one cell's modulus a fifth too high. The moduli are Voigt's averages, an upper bound. Neighbours are counted within 0.4 Å of the sum of their covalent radii but not across four-membered rings, and their means are over the atoms other than hydrogen. The mean bond length averages each kind of bond's median, and leaves out bonds to hydrogen. The formation energy is from the elements' crystals and molecules, whose runs had their own cutoff and k-meshes, with no correction. The electrons' responses are plain r²SCAN's. The spectrum is of independent electrons on a finer mesh, with the empty bands raised by HSE06's shift. The index is at 633 nm, from ε∞ in a finite field, with that spectrum's dispersion. A defect's absorption can pull a cell's index below √ε∞.", "check_against_measurements": {"summary": "Against measurements on deposited films, at their measured densities, this method's mean error, and its root-mean-square error in a change, were: Young's modulus 15% high and 31% (9 cases, and 4 with no value); index 31% high and 76% (10 cases, and 7 with no value); dielectric constant κ 4% low and 23% (13 cases, and 1 with no value). Over amorphous materials of all sorts, they were 1% high and 2% for 50 bond lengths, and 1% high and 13% for 53 coordination numbers. The index did no better than predicting no change. No formation energy or thermal conductivity was compared.", "properties": {"Young's modulus": {"bar": "missed, with an error in a change of 31%, against a bar of 22% and 143% for predicting no change", "least_change_taken_as_resolved": "37%"}, "dielectric constant κ": {"bar": "missed, with an error in a change of 23%, against a bar of 15% and 40% for predicting no change", "least_change_taken_as_resolved": "27%"}, "mean bond length": {"bar": "missed, with an error in a change of 2.7% among films, against a bar of 2% and 22% for predicting no change", "least_change_taken_as_resolved": "4%"}, "mean coordination number": {"bar": "missed, with an error in a change of 13% (15% among films), against a bar of 10% and 69% for predicting no change", "least_change_taken_as_resolved": "17%"}}, "failed": {"refractive index": "an error in a change of 76%, against a bar of 3.5% and 18% for predicting no change"}}, "atoms_in_the_cell": {"B": 28, "N": 12, "O": 7, "Si": 53}, "density_g_per_cm3": 2.151, "youngs_modulus_gpa": 108.126, "mean_coordination": 3.72, "mean_bond_length_angstrom": 2.033, "formation_energy_ev_per_atom": -0.218, "pressure_gpa": -2.955, "bulk_modulus_gpa": 62.649, "shear_modulus_gpa": 44.594, "failures": [], "structure_from_the_learned_potential": {"cubic_cell_side_angstrom": 11.694, "positions_angstrom": {"B": [[10.98, 6.128, 3.022], [6.973, 2.879, 2.013], [6.056, 8.042, 7.774], [6.563, 0.843, 3.384], [11.54, 2.062, 6.574], [2.416, 2.175, 4.04], [10.421, 4.017, 0.981], [9.08, 2.626, 10.06], [10.378, 7.764, 2.901], [7.723, 0.195, 5.486], [9.152, 6.727, 10.711], [10.586, 2.023, 10.736], [10.325, 3.27, 3.814], [7.081, 9.535, 6.272], [10.53, 2.85, 2.246], [9.776, 3.683, 8.395], [7.681, 6.875, 1.084], [10.75, 2.288, 0.738], [11.508, 3.465, 11.462], [8.674, 2.357, 8.418], [4.621, 6.243, 6.765], [10.394, 5.036, 4.217], [11.033, 3.524, 7.249], [6.79, 8.976, 0.722], [5.445, 0.638, 10.263], [6.802, 2.516, 11.227], [9.551, 6.555, 3.818], [10.686, 4.519, 2.605]], "N": [[4.77, 0.301, 11.482], [5.807, 9.464, 0.092], [7.227, 2.113, 3.206], [6.19, 1.864, 10.09], [8.568, 1.351, 5.539], [6.251, 2.318, 0.875], [8.405, 6.135, 0.091], [7.483, 4.227, 1.858], [7.85, 8.313, 1.251], [7.82, 10.757, 6.392], [5.55, 0.261, 2.553], [8.058, 3.256, 10.993]], "O": [[5.772, 6.783, 7.4], [7.221, 8.646, 7.322], [5.231, 8.761, 8.578], [6.752, 0.106, 4.531], [5.482, 11.426, 9.206], [3.612, 10.552, 7.639], [3.628, 9.905, 10.256]], "Si": [[2.745, 6.221, 7.592], [4.736, 10.689, 3.531], [9.34, 11.176, 2.242], [7.643, 6.629, 4.396], [1.856, 4.57, 8.896], [2.993, 2.531, 8.552], [10.529, 9.127, 6.418], [9.247, 10.817, 7.475], [9.506, 5.815, 8.967], [4.296, 7.245, 4.828], [10.893, 9.325, 4.107], [6.017, 8.85, 4.615], [1.166, 9.259, 6.467], [10.204, 0.208, 0.194], [9.71, 10.645, 9.818], [2.08, 7.791, 0.895], [11.448, 11.511, 3.33], [0.8, 8.603, 10.692], [2.957, 5.546, 0.977], [0.691, 10.899, 11.329], [1.988, 7.781, 4.761], [4.332, 5.607, 2.959], [8.41, 2.695, 4.419], [1.153, 1.19, 7.832], [4.953, 4.336, 5.989], [3.165, 9.782, 1.875], [4.373, 10.309, 11.682], [4.944, 1.219, 1.229], [1.2, 7.846, 8.379], [1.717, 3.47, 0.562], [10.146, 8.525, 10.908], [3.21, 4.044, 4.415], [0.75, 7.471, 2.776], [11.308, 4.247, 9.631], [6.662, 2.309, 8.476], [2.699, 1.854, 2.033], [1.773, 5.582, 5.564], [11.565, 0.539, 9.679], [3.266, 3.906, 10.596], [9.682, 1.361, 6.929], [6.714, 5.688, 2.428], [4.752, 2.209, 6.991], [9.509, 8.931, 1.489], [7.291, 4.568, 5.556], [11.266, 5.141, 6.05], [1.547, 11.466, 1.726], [7.882, 4.339, 7.843], [0.312, 1.947, 4.583], [4.492, 10.157, 8.906], [2.396, 11.22, 6.739], [10.824, 7.005, 7.432], [8.542, 4.403, 0.513], [3.545, 0.758, 5.098]]}}, "structure_relaxed_by_dft": {"cubic_cell_side_angstrom": 11.694, "positions_angstrom": {"B": [[10.904, 6.11, 2.931], [6.971, 2.919, 2.013], [6.007, 8.088, 7.85], [6.583, 0.906, 3.426], [0.105, 2.006, 6.538], [2.45, 2.162, 4.059], [10.428, 4.02, 0.953], [9.007, 2.584, 10.111], [10.284, 7.679, 2.8], [7.772, 0.297, 5.522], [9.147, 6.754, 10.718], [10.648, 2.193, 10.589], [10.431, 3.191, 3.758], [7.063, 9.658, 6.368], [10.459, 2.839, 2.154], [9.664, 3.468, 8.079], [7.626, 6.891, 1.078], [10.697, 2.207, 0.644], [11.576, 3.46, 11.494], [8.549, 2.297, 8.484], [4.682, 6.23, 6.74], [10.439, 5.014, 4.17], [11.009, 3.307, 7.136], [6.761, 8.993, 0.649], [5.42, 0.599, 10.317], [6.745, 2.526, 11.247], [9.51, 6.504, 3.778], [10.713, 4.464, 2.583]], "N": [[4.76, 0.283, 11.548], [5.778, 9.429, 11.666], [7.257, 2.166, 3.204], [6.143, 1.836, 10.124], [8.631, 1.465, 5.547], [6.205, 2.365, 0.901], [8.398, 6.156, 0.095], [7.504, 4.261, 1.86], [7.801, 8.336, 1.24], [7.875, 10.865, 6.433], [5.575, 0.303, 2.601], [8.032, 3.228, 11.029]], "O": [[5.827, 6.851, 7.342], [7.117, 8.857, 7.482], [5.141, 8.651, 8.73], [6.768, 0.214, 4.603], [5.444, 11.38, 9.262], [3.68, 10.434, 7.616], [3.528, 9.951, 10.299]], "Si": [[2.772, 6.19, 7.598], [4.775, 10.706, 3.558], [9.296, 11.076, 2.489], [7.609, 6.659, 4.388], [1.871, 4.548, 8.927], [3.015, 2.577, 8.516], [10.544, 9.131, 6.317], [9.318, 10.862, 7.481], [9.519, 5.763, 9.0], [4.289, 7.232, 4.811], [10.677, 9.401, 3.912], [6.041, 8.881, 4.691], [1.164, 9.228, 6.45], [10.257, 0.117, 0.387], [9.679, 10.715, 9.828], [2.02, 7.804, 0.917], [11.556, 11.56, 3.223], [0.789, 8.616, 10.691], [2.974, 5.553, 0.928], [0.715, 10.936, 11.347], [1.956, 7.72, 4.795], [4.319, 5.608, 2.93], [8.449, 2.774, 4.387], [1.281, 1.07, 7.901], [5.004, 4.301, 5.986], [3.196, 9.749, 1.93], [4.346, 10.295, 0.02], [4.922, 1.238, 1.276], [1.216, 7.828, 8.361], [1.772, 3.45, 0.528], [10.142, 8.565, 10.858], [3.26, 4.029, 4.41], [0.665, 7.656, 2.821], [11.25, 4.099, 9.508], [6.587, 2.249, 8.492], [2.722, 1.876, 2.051], [1.802, 5.52, 5.576], [11.555, 0.554, 9.677], [3.316, 3.99, 10.619], [9.692, 1.519, 6.947], [6.674, 5.706, 2.404], [4.758, 2.173, 6.933], [9.473, 8.914, 1.414], [7.322, 4.598, 5.581], [11.285, 5.069, 6.02], [1.663, 11.476, 1.688], [7.781, 4.369, 7.936], [0.351, 1.924, 4.524], [4.459, 10.099, 8.971], [2.455, 11.128, 6.75], [10.825, 6.948, 7.429], [8.539, 4.427, 0.492], [3.558, 0.706, 5.119]]}}, "run_times": ["melt and quenches on learned NEPs in LAMMPS, and an anneal on PET-MAD-S 1.6, 6 runs (100 atoms): 3,734 to 5,103 s each on 4 vCPUs (AMD EPYC).", "r²SCAN+rVV10 relaxation in VASP, 6 runs (100 atoms): 686 to 1,985 s each on 16 vCPUs (AMD EPYC, Intel Xeon).", "r²SCAN response to a field in VASP, 3 runs (100 atoms): 1,855 to 3,198 s each on 16 vCPUs (AMD EPYC).", "r²SCAN+rVV10 force constants in VASP, 3 runs (100 atoms): 598 to 777 s each on 16 vCPUs (AMD EPYC).", "r²SCAN+rVV10 elastic constants in VASP, 6 runs (100 atoms): 682 to 1,675 s each on 16 vCPUs (AMD EPYC, Intel Xeon).", "HSE06 levels in VASP, 4 runs (100 atoms): 101 to 157 s each on 16 vCPUs (AMD EPYC, Intel Xeon).", "r²SCAN optical spectrum in VASP, 4 runs (100 atoms): 377 to 740 s each on 16 vCPUs (AMD EPYC, Intel Xeon).", "r²SCAN response to a field in VASP, with no result: 85 s on 16 vCPUs (AMD EPYC)."]}